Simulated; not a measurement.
{"formula": "Cu15AuAl4", "space_group": "P4/mmm", "property": "optical response and colour of a metal", "method": {"name": "r²SCAN", "program": "dft", "known_error": "In our tests on 21 metals, its reflectance near 633 nm missed the measured one by 4 percentage points in the median, but by 19 to 28 in copper, TiN and AuAl₂, and in an earlier test by 38 in VN."}, "notes": ["The spectrum is that of independent particles, without local fields or spin–orbit coupling. The free electrons' damping isn't calculated, but taken as 0.1 eV. The transitions between bands are smeared by 0.1 eV, and their lifetimes, which would smooth peaks and dips, are left out.", "A reflectance is a flat surface's at normal incidence, and the colour is that of its mirror reflection in daylight. They and ε are means over polarisations. The film is free-standing and has that mean ε, and the sunlight is AM1.5G. The sphere is far smaller than the wavelength, and a value for a range is a mean over photon energy. The dip is the lowest clear local minimum from 390 to 750 nm, and its place is only rough.", "r²SCAN puts the filled d bands of Cu too high, so any transitions from them begin too low, in a true metal by some tenths of an eV.", "The lowest plasmon is taken as the first energy at which ε₁ rises through zero with an ε₂ under 2, or under 5 if that zero is sharp. The strongest peak of energy loss can lie far higher. Over 8 eV ε₁ often grazes zero, so the plasmon can be many eV wide, and another zero could have counted. Its energy hasn't been tested against measurement."], "values": {"unscreened_plasma_energy_of_free_electrons_eV": 7.71, "least_unscreened_plasma_energy_over_polarisations_eV": 7.35, "polarisation_of_plasmon_and_onset": "none, as they are those of the mean ε", "lowest_plasmon_eV": 12.49, "interband_onset_eV": null, "reflectance_percent": {"450 nm": 48, "550 nm": 60, "633 nm": 85, "650 nm": 87}, "permittivity_at_633_nm": {"ε1": -13, "ε2": 4.4}, "dip_in_reflectance": {"wavelength_nm": 460, "reflectance_percent": 48}, "interband_ε2": {"0.5 eV": 73, "0.75 eV": 25, "1 eV": 14, "1.25 eV": 14, "1.5 eV": 7.2, "2 eV": 3.7, "3 eV": 10, "5 eV": 6.3}, "plasmonic_quality_−ε1/ε2_at_633_nm": 3.0, "colour_CIELAB": {"L*": 84, "a*": 14, "b*": 15, "C*": 20}, "sunlight_absorbed_by_an_opaque_piece_percent": 21, "daylight_through_a_10_nm_film_percent": 49, "width_of_hyperbolic_range_eV": 0.0, "absorption_of_a_small_sphere_in_water_um2_per_um3": {"400 to 700 nm": 25, "700 to 1350 nm": 1.4}, "mean_interband_ε2_from_800_to_2500_nm": 21}, "structure": {"cell": {"a": 3.677, "c": 18.159}, "sites": [["Cu", "1a", 0, 0, 0], ["Cu", "2e", 0, 0.5, 0.5], ["Cu", "2g", 0, 0, 0.2046], ["Cu", "2g", 0, 0, 0.4012], ["Cu", "4i", 0, 0.5, 0.106], ["Cu", "4i", 0, 0.5, 0.3028], ["Au", "1c", 0.5, 0.5, 0], ["Al", "2h", 0.5, 0.5, 0.2034], ["Al", "2h", 0.5, 0.5, 0.4016]], "relaxed_in": "r²SCAN", "starting_structure": "a calculated one from the Alexandria database"}, "ground_state": {"method": "r²SCAN", "program": "dft", "energy_above_hull_meV_per_atom": 15, "magnetic_order": "none"}, "notes_on_the_results": {"notes": ["The free electrons' plasma energy is 7.71 eV (7.9 across c and 7.4 along c). With the transitions between bands, the lowest plasmon lies at 12.49 eV, where the mean ε₁ rises through zero and ε₂, with the free electrons' part, is 1.7.", "Up to 8 eV, the mean ε₂ of the transitions between bands has a local peak of 11 at 3.2 eV. It is already over 1 at 0.3 eV, the lowest energy that is looked at, so no onset is given. A clear window, in which it stays under 1 just above the plasmon, is looked for only where the plasmon lies under 5 eV.", "At 633 nm, depending on the polarisation, it reflects 84% across c and 87% along c, a contrast of 3 points.", "Between 0.5 and 5 eV, a small sphere of it in water absorbs with its most prominent peak at 2.28 eV, where its cross-section for each volume is 37 μm² per μm³ and ε is −5.1 + 5.6i. By 5 eV that cross-section has risen further, to 75. The sphere's plasmon needs ε₁ near −3.5 and a small ε₂."]}, "run_times": {"this_property": ["r²SCAN single point with independent-particle optics (20 atoms, 288 k-points, 243 bands, k·p interpolation between the k-points): 6.8 min on 4 vCPUs (Intel Xeon)."]}}